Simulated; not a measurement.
{"formula": "Hf2Mo3Cr", "space_group": "R-3m", "property": "plasma frequency and Fermi velocity", "method": {"name": "r²SCAN", "program": "The DFT code and BoltzTraP2 26.3.1", "known_error": "In our tests on 28 metals, its plasma frequencies missed the measured ones by 13% in the median and were mostly too high, most of all in the magnets Fe and FeSn, at 1.7 and 2.6 times the measured."}, "notes": ["BoltzTraP2 interpolated the bands from 290 irreducible k-points. The sums over the Fermi surface are at 300 K, without spin–orbit coupling. The plasma frequency is Drude's, unscreened. All electrons are taken to have one mean free path λ, which isn't calculated. Correlations that make electrons heavier are left out.", "These are the figures of the magnetic order that is given, and can change much with that order.", "The remaining notes are on the crystal's structure and ground state.", "r²SCAN puts the magnetic metals Cr, Fe and Co too low in energy beside many of their compounds, so one that has been made can seem unstable, most of all where that element is among its competing phases.", "r²SCAN can give a metal moments that are too large, or that the real one lacks, and can choose the wrong order."], "values": {"plasma_frequency_eV": 3.96, "rms_fermi_velocity_1e5_m_per_s": 4.21, "resistivity_times_mean_free_path_1e-16_ohm_m2": 14.4, "lowest_plasma_frequency_eV": 2.3, "highest_plasma_frequency_eV": 4.57, "resistivity_times_mean_free_path_along_best_axis_1e-16_ohm_m2": 11.1, "resistivity_times_mean_free_path_along_worst_axis_1e-16_ohm_m2": 36.3}, "structure": {"cell": {"a": 5.24, "c": 13.083}, "sites": [["Hf", "6c", 0, 0, 0.3749], ["Mo", "9d", 0.5, 0, 0.5], ["Cr", "3a", 0, 0, 0]], "relaxed_in": "r²SCAN", "starting_structure": "a calculated one from the Alexandria database"}, "ground_state": {"method": "r²SCAN", "program": "dft", "energy_above_hull_meV_per_atom": 31, "magnetic_order": "antiferromagnetic"}, "notes_on_the_results": {"notes": ["The plasma frequency is 4.57 eV in the ab plane and 2.30 along c, with a root mean square of 3.96. On their own k-mesh, these sums have 0.58 states per eV and atom at the Fermi level.", "The resistivity times λ is 11.1 × 10⁻¹⁶ Ω m² in the ab plane and 36.3 along c, with a harmonic mean of 14.4."]}, "run_times": {"this_property": ["r²SCAN single point with band energies, 5 runs (12 atoms, 500 k-points, spin-polarised): from 25 s (bands at 48 k-points) to 60 s (bands at 320 k-points) on 16 vCPUs (AMD EPYC), summing to 3.4 min.", "BoltzTraP2, band interpolation and Boltzmann transport, 3 runs (12 atoms, 18 bands): from 6 s (48 irreducible k-points) to 10 s (290 irreducible k-points) on 4 vCPUs (AMD EPYC), summing to 24 s.", "Together these used 57 vCPU-minutes."]}}